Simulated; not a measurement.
{"formula": "SrCuF6", "space_group": "P-1", "property": "orbital make-up of the electronic states", "method": {"name": "r²SCAN, with Löwdin's projections of the states", "program": "our DFT code", "known_error": "In our tests on 61 crystals, our DFT code and VASP agreed within 0.05 eV on a centre and 1 point on a share nine times in ten, but another choice of orbitals often changes a share by 10 to 60% of itself, and typically moves a centre by 0.1 eV, or by 0.3 for an early metal's d and 0.7 for a metal's p."}, "notes": ["Our DFT code projects the states on free atoms' orbitals, made orthogonal by Löwdin's method, and our own script averages over energy, so counts and shares are approximate.", "A shell's centre is the mean energy of the middle 80% of its filled states, over all its element's atoms, and its marks are the means around their 10% and 90% points. Its count includes its share of the bonds, so a formally empty shell has one too.", "What a shell has below the lowest energy that is counted, as in the 2s bands of N, O and F, is left out, so its count can be short.", "Energies are from the valence-band top, and states are counted down to −12 eV. A shell may have gaps between its marks, so its centre is a mean and needn't be a level. Weight in a distant band can pull a mark far out, and the centre too.", "The shares of the highest filled and the lowest empty state are means over any states that are degenerate with them. Those within 0.3 eV can differ, since a flatter band nearby can outweigh that state.", "The rest of the states lies in shells that aren't named, such as most elements' outer s, or in no orbital, as between the atoms. Most metals' empty p shells aren't projected on, so their neighbours' counts and shares take in part of that weight.", "The empty d shell of Sr is projected on for the shares, and not for the counts.", "The d shell of Sr is wide enough to take in part of the neighbours' states, so its weight in the filled states can be too high.", "The remaining notes are on the crystal's structure and ground state.", "r²SCAN can choose the wrong magnetic order, or give one to a crystal that really has none."], "caution": "The crystal's structure or ground state is in some doubt; see the notes after the results.", "values": {"filled_shells": {"Cu 3d": {"electrons_per_atom": 8.6, "centre_eV": -4.25, "lower_mark_eV": -5.8, "upper_mark_eV": -1.3}, "F 2p": {"electrons_per_atom": 5.6, "centre_eV": -2.14, "lower_mark_eV": -4.7, "upper_mark_eV": -0.7}}, "shares_within_0.3_eV_of_the_valence_band_top_percent": {"F 2p": 71, "Cu 3d": 26, "Sr 4d": 1, "the rest": 2}, "shares_within_0.3_eV_of_the_conduction_band_bottom_percent": {"F 2p": 63, "Cu 3d": 34, "Sr 4d": 1, "the rest": 2}, "shares_of_the_highest_filled_state_percent": {"F 2p": 73, "Cu 3d": 25, "the rest": 2}, "shares_of_the_lowest_empty_state_percent": {"F 2p": 61, "Cu 3d": 35, "Sr 4d": 1, "the rest": 3}}, "structure": {"cell": {"a": 4.485, "b": 4.69, "c": 5.968, "alpha": 103.17, "beta": 127.47, "gamma": 81.5}, "sites": [["Sr", "1a", 0, 0, 0], ["Cu", "1g", 0, 0.5, 0.5], ["F", "2i", 0.0857, 0.5636, 0.2605], ["F", "2i", 0.2939, 0.1839, 0.5568], ["F", "2i", 0.3961, 0.7477, 0.8227]], "relaxed_in": "r²SCAN", "starting_structure": "a calculated one from the Alexandria database"}, "ground_state": {"method": "r²SCAN", "program": "our DFT code", "energy_above_hull_meV_per_atom": 0, "magnetic_order": "antiferromagnetic"}, "notes_on_the_results": {"notes": ["The remaining notes are on the crystal's structure and ground state.", "The crystal's relaxation moved far from the starting structure.", "Without a U, the gap in r²SCAN of a compound with moments on an open d shell can be several times too narrow."]}, "run_times": {"this_property": ["Our DFT code, r²SCAN single point with density of states, 2 runs (16 atoms, 175 k-points, 960-point k-mesh for the density of states, spin-polarised): 1.8 to 1.9 min each on 16 vCPUs (AMD EPYC).", "Of these, the runs added for the analysis of the shells (methods run: r²SCAN) used 29 vCPU-minutes.", "Of these, the runs added for the analysis of the band edges (methods run: r²SCAN) used 31 vCPU-minutes.", "A calculation may also rest on runs that weren't added for it."]}}